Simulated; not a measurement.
{"formula": "Cs8O3Cl2", "space_group": "C2/m", "property": "refractive index and optical absorption", "method": {"name": "r²SCAN+rVV10 by independent particles, moved to HSE06's gap, without excitons, local fields, phonons or spin–orbit coupling", "program": "dft", "known_error": "In our tests on 54 crystals with direct gaps over 1.2 eV, it missed the refractive index measured below the gap by 3% on average, while Abbe numbers were about a quarter too high, and absorption near the edge was often only half the measured."}, "notes": ["The onsets share the error of HSE06's gap. In our tests on 150 semiconductors to which it gave 1 to 4 eV, HSE06 missed the measured gap by 0.3 eV on average, and was up to about 1 eV too narrow in ionic ones.", "The remaining notes are on the crystal's structure and ground state.", "The gap in r²SCAN+rVV10 is typically 20 to 30% too narrow, by our tests."], "structure": {"cell": {"a": 16.107, "b": 8.472, "c": 7.536, "beta": 107.31}, "sites": [["Cs", "4i", 0.1003, 0, 0.401], ["Cs", "4i", 0.3814, 0, 0.5043], ["Cs", "8j", 0.0985, 0.2253, 0.8847], ["O", "2a", 0, 0, 0], ["O", "4h", 0, 0.2604, 0.5], ["Cl", "4i", 0.2702, 0, 0.8295]], "relaxed_in": "r²SCAN+rVV10", "starting_structure": "a guess, made by putting other elements into a known structure and scaling its cell"}, "values": {"refractive_index_at_long_wavelengths": 1.75, "electronic_permittivity": 3.06, "refractive_index_at_589_nm": 1.82, "refractive_index_at_589_nm_by_polarisation": {"at 36° from c": 1.78, "at 19° from a": 1.84, "along b": 1.85}, "birefringence_at_long_wavelengths": 0.049, "birefringence_at_589_nm": 0.068, "abbe_number": null, "onset_of_direct_absorption_at_1_per_μm_eV": 2.74, "onset_above_band_gap_eV": 0.49, "onset_of_direct_absorption_at_10_per_μm_eV": 3.7, "direct_absorption_at_589_nm_per_μm": 0, "efficiency_of_an_ideal_solar_cell_0.5_μm_thick_by_direct_absorption_percent": 7.5}, "ground_state": {"method": "r²SCAN+rVV10", "program": "dft", "energy_above_hull_meV_per_atom": 47, "magnetic_order": "none"}, "notes_on_the_results": {"notes": ["Every transition is moved up by 0.89 eV, which makes the least direct gap 2.29 eV, as in HSE06. The band gap in HSE06 is 2.25 eV, and without phonons nothing is absorbed between the two.", "The transition across r²SCAN+rVV10's least direct gap, at Γ, is weak: its Kane energy 2|p|²/m is 0.01 eV, as a mean over polarisations. No transition at that point up to 3.0 eV higher has a mean Kane energy of 1 eV.", "Direct absorption that is under 1 per μm, but can still matter in a thick piece, begins at the least direct gap of 2.29 eV.", "Some polarisation reaches 1 per μm at 2.66 eV, and at 2.91 eV all of them do, a spread of 0.24 eV. The first polarisation lies along b and the last at 36° from a, 90° apart.", "Up to 9 eV, the mean ε₂, smoothed by 0.1 eV, has peaks of 1.8 at 4.2 eV, 1.7 at 4.9 eV, 1.6 at 6.9 eV and 2.0 at 8.0 eV.", "The mean index rises by 0.0850 from 656 to 486 nm, for an Abbe number of 9.7, which doesn't count, since the crystal absorbs at or near those wavelengths.", "Sunlight (AM1.5G) offers 9.7 mA/cm² above the band gap of 2.25 eV, of which a film 500 nm thick on a mirror, with no reflection at its front, absorbs 4.2. With only the radiative loss of a perfect absorber with that gap, a film's efficiency would be 7.5%."]}, "run_times": {"this_property": ["HSE06 single point with band energies (13 atoms, 48 k-points, bands at 3 k-points): 33 s on 32 vCPUs (Intel Xeon).", "r²SCAN+rVV10 single point with independent-particle optics (13 atoms, 48 k-points, 24-point k-mesh for the optics, 135 bands, k·p interpolation between the k-points): 76 s on 4 vCPUs (Intel Xeon).", "r²SCAN+rVV10 single point with independent-particle optics (13 atoms, 48 k-points, 1 k-point for the optics, 23 empty bands): 61 s on 4 vCPUs (Intel Xeon).", "Together these used 27 vCPU-minutes."]}}